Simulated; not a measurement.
{"formula": "Ti5NbSn2", "space_group": "I4/mmm", "property": "Mössbauer parameters", "of": {"nucleus": "119Sn"}, "method": {"name": "r²SCAN", "program": "dft", "known_error": "In our tests its isomer shifts missed 27 measured ones by 0.12 mm/s on average, and its splittings were typically a quarter off, and too large for tin(II)."}, "notes": ["The parameters are for atoms at rest. Velocities are for the γ ray of 23.87 keV. The splitting has the sign of eQVzz, for the excited level's tabulated quadrupole moment Q of −132 mb (Stone, IAEA, INDC(NDS)-0833, 2021).", "The hyperfine field rests on the calculated magnetic order, leaves out its orbital and dipolar parts, and isn't given as a value. At Sb in Pd₂MnSb it was 15% too large (Phys. Rev. C 13, OSTI 7362589).", "The isomer shift is against CaSnO₃ or SnO₂, from the density at the nucleus by a straight line that is fitted to the measured shifts of 27 sites. How well it ranks similar crystals hasn't been tested.", "Spin–orbit coupling is left out, which can move the gradients at and beside Sn. In our tests it moved some heavy elements' by next to nothing, and Bi's in Bi₂Se₃ by over half.", "The gradients are those of the magnetic state, whose order, uneven filling of the orbitals or slight distortion can give a site a gradient or an asymmetry that the structure's symmetry forbids.", "The remaining notes are on the crystal's structure and ground state.", "r²SCAN can give a metal moments that are too large, or that the real one lacks, and can choose the wrong order."], "caution": "The crystal's structure or ground state is in some doubt; see the notes after the results.", "values": {"sites": {"Sn": {"isomer_shift_mm_per_s": 1.69, "quadrupole_splitting_mm_per_s": 0.85, "Vzz_1e21_V_per_m2": -10.3, "asymmetry": 0.07, "Vzz_axis": "along c (along its bonds to Nb and Ti)", "contact_hyperfine_field_T": null}}}, "structure": {"cell": {"a": 4.872, "c": 12.255}, "sites": [["Ti", "2a", 0, 0, 0], ["Ti", "8g", 0, 0.5, 0.1181], ["Nb", "2b", 0, 0, 0.5], ["Sn", "4e", 0, 0, 0.2501]], "relaxed_in": "r²SCAN", "starting_structure": "a calculated one from the Alexandria database"}, "ground_state": {"method": "r²SCAN", "program": "dft", "energy_above_hull_meV_per_atom": 82, "magnetic_order": "antiferromagnetic"}, "notes_on_the_results": {"notes": ["At Sn the calculation gives a contact hyperfine field of size 4.7 T.", "By Löwdin's projections, Sn's valence shell holds 1.38 s and 3.22 p electrons, of which the p orbital along the axis of Vzz holds 1.16 electrons, and the two across it 1.03 each on average. These counts move charge from anions to cations, so they compare only between sites with like neighbours, and to about 0.03 electron. In our tests an imbalance of under 0.2 electron followed the gradient poorly. In a few test crystals an s electron was worth about +3.6 mm/s of shift, and a p electron −0.4.", "The remaining notes are on the crystal's structure and ground state.", "Another structure of this formula, one from OQMD in space group P-4m2, lies 53 meV per atom below the crystal."]}, "run_times": {"this_property": ["r²SCAN single point with electric field gradients, 2 runs (16 atoms, spin-polarised): 46 s (300 k-points) and 2.0 min (672 k-points) on 16 vCPUs (Intel Xeon).", "r²SCAN single point (16 atoms, 288 k-points, spin-polarised): 64 s on 16 vCPUs (Intel Xeon).", "Together these used 62 vCPU-minutes."]}}